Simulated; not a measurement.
{"formula": "KSb5S8", "space_group": "Pc", "property": "a calculation that gave no result", "of": "relaxed structure and ground state", "method": {"name": "r²SCAN", "program": "ABINIT 10.8.3", "in_general": "The crystal is relaxed with density functional theory in ABINIT, a plane-wave PAW code, using r²SCAN, a meta-GGA functional, with spin. DFT starts from a learned potential's guess (PET-MAD or PET-OMat) where that lies near the starting structure, and from the starting structure too where the guess goes far. A few collinear magnetic orders are tried wherever a moment survives, and the relaxation keeps the starting symmetry unless such an order lowers it. All this is at 0 K, for perfectly ordered crystals, without zero-point energy, spin–orbit coupling, a Hubbard U or long-range dispersion forces. ABINIT's PAW files are the JTH set, which was made with PBE."}, "notes": ["Its times may leave out other runs that it had begun."], "structure": {"relaxed_in": null, "starting_structure": "a calculated one from the Materials Project", "before_relaxation": {"space_group": "Pc", "cell": {"a": 8.375, "b": 19.658, "c": 12.339, "beta": 131.91}, "sites": [["K", "2a", 0, 0.0506, 0], ["K", "2a", 0.0701, 0.4425, 0.2672], ["Sb", "2a", 0.0694, 0.1277, 0.739], ["Sb", "2a", 0.2727, 0.2591, 0.261], ["Sb", "2a", 0.2852, 0.2284, 0.5671], ["Sb", "2a", 0.4382, 0.3729, 0.059], ["Sb", "2a", 0.4984, 0.0451, 0.4709], ["Sb", "2a", 0.4991, 0.4591, 0.72], ["Sb", "2a", 0.6744, 0.1516, 0.2994], ["Sb", "2a", 0.695, 0.2163, 0.0095], ["Sb", "2a", 0.8708, 0.2893, 0.8156], ["Sb", "2a", 0.9265, 0.3507, 0.5367], ["S", "2a", 0.0456, 0.1606, 0.2173], ["S", "2a", 0.0553, 0.4003, 0.8542], ["S", "2a", 0.0817, 0.1117, 0.5479], ["S", "2a", 0.1004, 0.459, 0.5546], ["S", "2a", 0.2536, 0.2793, 0.734], ["S", "2a", 0.3062, 0.2233, 0.0896], ["S", "2a", 0.4256, 0.0807, 0.9591], ["S", "2a", 0.4696, 0.4059, 0.2628], ["S", "2a", 0.5157, 0.341, 0.6089], ["S", "2a", 0.5184, 0.037, 0.2827], ["S", "2a", 0.5389, 0.4934, 0.0532], ["S", "2a", 0.6364, 0.1969, 0.4676], ["S", "2a", 0.6543, 0.1684, 0.8114], ["S", "2a", 0.8676, 0.3228, 0.0107], ["S", "2a", 0.8795, 0.0176, 0.6876], ["S", "2a", 0.9205, 0.2935, 0.3573]]}}, "notes_on_the_results": {"notes": ["Our own script stopped ABINIT's run of band energies, because its log had been silent for 30 minutes. But ABINIT logs only the first k-point of such a run, so it was probably still working. That is listed as an error, though the stop was ours."]}, "run_times": {"this_calculation": ["The learned potential PET-MAD, first guess at the structure, which DFT may not use (56 atoms): 15 s on 4 vCPUs (Intel Xeon).", "ABINIT, r²SCAN single point, 4 runs (56 atoms): from 32 min (4 k-points, spin-polarised, light settings) to 43 min (16 k-points) on 16 vCPUs, summing to 2.5 h.", "The learned potential PET-OMat, finite-difference Hessian to precondition DFT's relaxation, 3 runs (56 atoms): 19 to 36 s each on 4 vCPUs, summing to 90 s.", "ABINIT, r²SCAN relaxation, 3 runs (56 atoms, 4 k-points): from 58 min (3 steps) to 2.0 h (6 steps) on 16 vCPUs (AMD EPYC), summing to 3.9 h.", "ABINIT, r²SCAN single point with band energies, unfinished, 2 runs (56 atoms): 58 min (8 k-points) and 74 min (16 k-points) on 16 vCPUs (Intel Xeon).", "Together these used 139 vCPU-hours."]}}